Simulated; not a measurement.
{"formula": "Rb3CdCr2Cl9", "space_group": "P-3m1", "property": "magnetic ground state among collinear orders", "method": {"name": "r²SCAN+U+rVV10 (U = 1 eV on Cr)", "program": "dft", "known_error": "On oxides and halides with a U in our tests, it told rightly whether a magnet has a net moment or is an antiferromagnet in 158 of 184, missed measured ordered moments by 0.3 μB on average, and gave an order to 10 of 11 that really have none. Its competing phases and elements may have used any of our builds. Put on one zero, their energies agreed within 0.13 meV per atom in nine of ten, but about one magnetic run in fifty ended in another state."}, "notes": ["The moments are spins alone, and a site's is that within a sphere whose radius is about 0.4 of its atom's shortest bond.", "The polarisation is averaged over about 0.1 eV."], "caution": "Some of these results are doubtful; see the notes after them.", "values": {"magnetic_order": "ferromagnetic", "kind_of_order_is_decided_in_this_method": true, "net_moment_μB_per_formula_unit": 8.0, "magnetisation_T": 0.24, "site_moments_μB": {"Cr": 3.54}, "spin_polarisation_at_fermi_level_percent": 100, "whole_band_gap_of_the_insulating_spin_eV": 4.73, "list_of_orders": [{"order": "parallel spins", "energy_meV_per_magnetic_atom": 0}, {"order": "spins opposed in none of the Cr–Cr pairs at 4.94 Å and all at 7.23 Å", "energy_meV_per_magnetic_atom": 16.1}, {"order": "spins opposed in 1/6 of the Cr–Cr pairs at 4.94 Å and 1/3 at 7.23 Å", "energy_meV_per_magnetic_atom": 37}, {"order": "spins opposed in 1/3 of the Cr–Cr pairs at 4.94 Å and 1/3 at 7.23 Å", "energy_meV_per_magnetic_atom": 69}, {"order": "spins opposed in all of the Cr–Cr pairs at 4.94 Å and none at 7.23 Å", "energy_meV_per_magnetic_atom": 259}]}, "structure": {"cell": {"a": 7.105, "c": 8.709}, "sites": [["Rb", "1a", 0, 0, 0], ["Rb", "2d", "1/3", "2/3", 0.335], ["Cd", "1b", 0, 0, 0.5], ["Cr", "2d", "1/3", "2/3", 0.8415], ["Cl", "3e", 0.5, 0, 0], ["Cl", "6i", 0.1708, 0.8292, 0.6744]], "relaxed_in": "r²SCAN+U+rVV10 (U = 1 eV on Cr)", "starting_structure": "a calculated one from the Alexandria database"}, "ground_state": {"method": "r²SCAN+U+rVV10", "program": "dft", "energy_above_hull_meV_per_atom": 18}, "notes_on_the_results": {"notes": ["By their coarse meshes of k-points, the list's energies can be several meV off.", "The pairs that Cl bridges at over 140° are Cr–Cl–Cr at 4.94 Å (180°).", "This is the lowest state found from nine collinear starts. The list's distances and energies, per Cr, are from rougher runs with fewer k-points, on the structure relaxed from parallel spins. With the full k-points, and relaxed only where that promised a gain, the best other state lies 15.0 meV per Cr higher. The list leaves out further states, from +78 up.", "The Cr ions lie on a symmetry axis and, by a rough count from the net moment, may have their d level partly filled, and no run started from a Jahn–Teller distortion that alternates from ion to ion. So r²SCAN+U+rVV10 could have missed a gap that needs such a distortion, or an order of the orbitals or charges.", "The electrons with a U may settle in several states, and this is the lowest that a search found in this cell.", "The ground state's Fermi level lies about 0.9 eV above a gap of about 0.8 eV, with 2 electrons between them for every 15 atoms, and about 1.1 eV below a gap of about 0.4 eV, with 2 holes between them for every 15 atoms. It is a half-metal, with its gap in the minority spin.", "The crystal comes out as a metal with its U, which suits insulators: a U favours moments, and an order of charges or orbitals that would open a gap can be missed."]}}